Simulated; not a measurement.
{"formula": "CsCrV2O7", "space_group": "P2/c", "property": "phonon spectrum", "method": {"name": "harmonic phonons by finite displacements in r²SCAN+U", "program": "The DFT code for the forces and phonopy 4.13 for the interpolation, with our own scripts for the force constants and sums", "known_error": "In our tests of r²SCAN on magnetic insulators, mostly with a U, the highest optical frequency at Γ, without any longitudinal shift, was typically 1% from the measured one and at worst 35% (17 crystals), and the entropy, which lacks the spins' part, up to 22% too low (4)."}, "notes": ["The force constants are from frozen waves at 8 distinct wavevectors, on a superlattice that is at least 9 Å across.", "The LO–TO splitting is from Born charges and ε∞ found by perturbation theory with PBEsol+U, on the crystal as relaxed in PBEsol+U, with a U of 2.8 eV on Cr and 2.4 eV on V, so the longitudinal modes and the highest frequency are less sure than the rest.", "On a superlattice under 10 Å across the displacements may be off by 5% or more, since it has few of the long waves on which they rest.", "The sums over the modes are given whether or not the crystal survives to each temperature, and leave out anharmonicity, thermal expansion and the spins' part.", "An instability between the calculated wavevectors could be missed, as could a weak one to a uniform strain.", "The Debye temperature is that of a Debye spectrum with the same mean frequency, and can lie far from the usual one, which rests on the sound waves.", "The dispersion's lines are in the reciprocal axes of the conventional cell, and run from Γ up to the wave that doubles the primitive cell. A point with * is interpolated, which is least sure for the lowest branches, and can make a real mode imaginary. At ζ = 0 the longitudinal modes have their shift for that direction. On a superlattice under 10 Å across, a low mode with * can be off by half or more, as one was in our test of HfVGe.", "Wavevectors q are in the reciprocal axes of the conventional cell.", "The remaining notes are on the crystal's structure and ground state.", "In our tests on oxides, the gap in r²SCAN with a U missed measured ones by 0.5 eV on average, and was about as often too wide as too narrow.", "r²SCAN+U can choose the wrong magnetic order, or give one to a crystal that really has none."], "caution": "The crystal's structure or ground state is in some doubt; see the notes after the results.", "values": {"has_imaginary_modes": false, "highest_frequency_cm-1": 1035, "optical_frequencies_at_gamma_cm-1": [49, 62, 66, 78, 79, 108, 127, 133, 146, 151, 171, 186, 190, 203, 208, 209, 221, 224, 251, 256, 259, 259, 276, 278, 280, 287, 298, 311, 314, 331, 345, 351, 357, 361, 391, 408, 411, 418, 429, 473, 474, 483, 497, 504, 505, 524, 526, 545, 546, 555, 581, 609, 610, 648, 686, 777, 801, 804, 810, 976, 984, 986, 1035], "frequencies_at_zone_boundary_cm-1": {"q = (1/2, 0, 0)": [36, 40, 48, 55, 55, 60, 70, 80, 108, 130, 133, 147, 150, 170, 187, 191, 201, 212, 212, 223, 224, 250, 256, 256, 260, 276, 278, 280, 287, 298, 310, 313, 332, 345, 353, 357, 361, 391, 408, 413, 416, 429, 473, 473, 483, 498, 504, 505, 523, 527, 545, 546, 555, 591, 610, 620, 649, 686, 779, 800, 803, 811, 985, 987, 1034, 1034], "q = (0, 1/2, 0)": [48, 51, 55, 71, 76, 100, 112, 115, 122, 134, 151, 158, 168, 176, 188, 190, 201, 205, 220, 221, 236, 240, 249, 251, 257, 263, 268, 279, 291, 292, 296, 310, 325, 333, 339, 361, 368, 379, 392, 412, 415, 445, 461, 469, 491, 498, 511, 514, 514, 525, 542, 557, 562, 587, 614, 637, 645, 656, 806, 812, 814, 865, 979, 989, 995, 1010], "q = (1/2, 1/2, 0)": [50, 51, 59, 68, 74, 103, 109, 113, 121, 137, 151, 156, 167, 173, 187, 188, 203, 204, 219, 220, 236, 241, 251, 254, 259, 262, 270, 278, 287, 291, 298, 308, 325, 337, 338, 361, 369, 378, 392, 412, 413, 446, 461, 469, 490, 498, 510, 512, 514, 526, 543, 558, 562, 586, 611, 637, 646, 656, 806, 811, 816, 861, 990, 993, 994, 1001], "q = (0, 0, 1/2)": [50, 50, 56, 56, 75, 75, 94, 94, 114, 114, 152, 152, 165, 165, 192, 192, 203, 203, 227, 227, 236, 236, 251, 251, 267, 267, 294, 294, 304, 304, 321, 321, 350, 350, 356, 356, 369, 369, 398, 398, 421, 421, 466, 466, 499, 499, 509, 509, 521, 521, 562, 562, 582, 582, 645, 645, 682, 682, 800, 800, 806, 806, 977, 977, 1012, 1012], "q = (0, 1/2, 1/2)": [53, 53, 63, 63, 89, 89, 129, 129, 148, 148, 163, 163, 173, 173, 191, 191, 197, 197, 216, 216, 249, 249, 256, 256, 270, 270, 273, 273, 294, 294, 304, 304, 316, 316, 363, 363, 378, 378, 389, 389, 428, 428, 446, 446, 506, 506, 511, 511, 521, 521, 529, 529, 608, 608, 626, 626, 641, 641, 805, 805, 845, 845, 984, 984, 1002, 1002], "q = (1/2, 1/2, 1/2)": [54, 54, 63, 63, 91, 91, 124, 124, 148, 148, 164, 164, 174, 174, 190, 190, 197, 197, 218, 218, 249, 249, 256, 256, 270, 270, 273, 273, 296, 296, 302, 302, 317, 317, 362, 362, 379, 379, 389, 389, 429, 429, 446, 446, 505, 505, 511, 511, 523, 523, 529, 529, 606, 606, 628, 628, 640, 640, 804, 804, 845, 845, 989, 989, 998, 998], "q = (1/2, 0, 1/2)": [56, 56, 57, 57, 72, 72, 92, 92, 112, 112, 152, 152, 165, 165, 194, 194, 207, 207, 226, 226, 235, 235, 251, 251, 267, 267, 294, 294, 304, 304, 319, 319, 351, 351, 354, 354, 366, 366, 400, 400, 421, 421, 466, 466, 499, 499, 509, 509, 521, 521, 562, 562, 585, 585, 640, 640, 674, 674, 795, 795, 806, 806, 998, 998, 1003, 1003]}, "dispersion_cm-1": {"(ζ, 0, 0)": {"ζ = 0": [0, 0, 0, 49, 63, 66, 78, 105, 108, 127, 133, 146, 151, 171, 186, 190, 203, 208, 209, 222, 224, 251, 256, 259, 259, 276, 278, 280, 287, 298, 311, 314, 332, 345, 353, 357, 361, 391, 408, 411, 418, 429, 473, 474, 483, 497, 504, 505, 524, 526, 545, 546, 555, 590, 610, 618, 648, 686, 778, 801, 804, 810, 984, 986, 1029, 1035], "ζ = 1/4*": [22, 26, 34, 50, 57, 67, 72, 96, 108, 129, 132, 147, 151, 170, 186, 190, 202, 209, 212, 223, 224, 251, 256, 257, 259, 276, 278, 280, 287, 298, 310, 314, 332, 345, 353, 357, 361, 391, 408, 412, 417, 429, 473, 473, 483, 497, 504, 505, 523, 527, 545, 546, 555, 591, 610, 619, 649, 686, 779, 801, 803, 810, 985, 986, 1031, 1035], "ζ = 1/2": [36, 40, 48, 55, 55, 60, 70, 80, 108, 130, 133, 147, 150, 170, 187, 191, 201, 212, 212, 223, 224, 250, 256, 256, 260, 276, 278, 280, 287, 298, 310, 313, 332, 345, 353, 357, 361, 391, 408, 413, 416, 429, 473, 473, 483, 498, 504, 505, 523, 527, 545, 546, 555, 591, 610, 620, 649, 686, 779, 800, 803, 811, 985, 987, 1034, 1034]}, "(0, ζ, 0)": {"ζ = 0": [0, 0, 0, 49, 63, 66, 79, 82, 108, 127, 133, 146, 151, 171, 186, 190, 203, 209, 209, 221, 226, 251, 256, 259, 259, 276, 278, 280, 289, 298, 311, 314, 331, 345, 351, 361, 371, 394, 408, 411, 429, 439, 473, 483, 497, 498, 504, 505, 526, 545, 546, 555, 562, 581, 609, 610, 653, 686, 777, 801, 810, 860, 976, 984, 996, 1035], "ζ = 1/4*": [41, 47, 58, 66, 72, 75, 81, 106, 106, 140, 145, 150, 153, 177, 184, 185, 198, 202, 212, 228, 231, 242, 254, 261, 263, 266, 274, 281, 291, 297, 303, 312, 313, 341, 346, 362, 375, 379, 401, 415, 432, 436, 471, 471, 493, 501, 510, 510, 520, 528, 546, 554, 569, 575, 612, 624, 650, 672, 790, 807, 817, 863, 977, 987, 995, 1022], "ζ = 1/2": [48, 51, 55, 71, 76, 100, 112, 115, 122, 134, 151, 158, 168, 176, 188, 190, 201, 205, 220, 221, 236, 240, 249, 251, 257, 263, 268, 279, 291, 292, 296, 310, 325, 333, 339, 361, 368, 379, 392, 412, 415, 445, 461, 469, 491, 498, 511, 514, 514, 525, 542, 557, 562, 587, 614, 637, 645, 656, 806, 812, 814, 865, 979, 989, 995, 1010]}, "(0, 0, ζ)": {"ζ = 0": [0, 0, 0, 49, 65, 66, 78, 79, 108, 127, 133, 148, 151, 171, 190, 203, 207, 208, 209, 223, 224, 251, 256, 259, 273, 278, 280, 287, 298, 299, 311, 314, 331, 345, 357, 361, 374, 391, 408, 411, 418, 431, 474, 483, 497, 504, 504, 524, 526, 545, 546, 555, 577, 589, 610, 648, 662, 686, 793, 801, 804, 810, 976, 984, 986, 1035], "ζ = 1/4*": [30, 40, 52, 56, 68, 75, 85, 96, 105, 121, 139, 148, 153, 172, 184, 200, 202, 211, 214, 225, 230, 243, 250, 257, 271, 273, 287, 298, 302, 307, 312, 320, 338, 339, 355, 356, 380, 380, 399, 410, 413, 430, 471, 474, 496, 503, 506, 517, 522, 531, 550, 568, 576, 585, 628, 649, 670, 687, 796, 803, 803, 809, 976, 979, 997, 1028], "ζ = 1/2": [50, 50, 56, 56, 75, 75, 94, 94, 114, 114, 152, 152, 165, 165, 192, 192, 203, 203, 227, 227, 236, 236, 251, 251, 267, 267, 294, 294, 304, 304, 321, 321, 350, 350, 356, 356, 369, 369, 398, 398, 421, 421, 466, 466, 499, 499, 509, 509, 521, 521, 562, 562, 582, 582, 645, 645, 682, 682, 800, 800, 806, 806, 977, 977, 1012, 1012]}}, "density_of_states": {"bin_width_cm-1": 100, "percent_of_modes": [10, 15, 20, 14, 9, 14, 6, 1, 5, 4, 2]}, "mean_frequency_cm-1": 392, "mean_frequency_by_element_cm-1": {"Cs": 71, "Cr": 308, "V": 362, "O": 458}, "debye_temperature_of_the_mean_frequency_K": 751, "widest_gap_cm-1": 111, "branch_groups": [{"branches": 58, "range_cm-1": [0, 687], "kinetic_energy_percent": {"O": 62, "V": 17, "Cr": 10, "Cs": 10}}, {"branches": 4, "range_cm-1": [777, 865], "kinetic_energy_percent": {"O": 79, "V": 21}}, {"branches": 4, "range_cm-1": [976, 1035], "kinetic_energy_percent": {"O": 74, "V": 26}}], "zero_point_energy_meV_per_atom": 72.8, "vibrational_free_energy_meV_per_atom": {"50 K": 73, "100 K": 71, "200 K": 61, "298 K": 45, "600 K": -40, "1000 K": -208}, "vibrational_entropy_J_per_K_mol_atoms": {"50 K": 1.7, "100 K": 5.3, "200 K": 12.8, "298 K": 19.4, "600 K": 33.9, "1000 K": 45.9}, "isochoric_heat_capacity_J_per_K_mol_atoms": {"50 K": 3.1, "100 K": 7.6, "200 K": 14.4, "298 K": 18.3, "600 K": 22.7, "1000 K": 24.1}, "isochoric_specific_heat_at_298_K_J_per_g_K": 0.505, "mean_on_site_force_constant_N_per_m": {"Cs": 46, "Cr": 347, "V": 613, "O": 251}, "rms_displacement_along_one_axis_at_298_K_Å": {"Cs": 0.12, "Cr": 0.067, "V": 0.071, "O": 0.089}, "rms_displacement_along_one_axis_at_0_K_Å": {"Cs": 0.045, "Cr": 0.037, "V": 0.039, "O": 0.057}, "rms_displacement_by_axis_at_298_K_Å": {"Cs": {"a": 0.137, "b": 0.115, "c": 0.105}, "Cr": {"a": 0.08, "b": 0.059, "c": 0.061}, "V": {"a": 0.077, "b": 0.07, "c": 0.068}, "O": {"a": 0.095, "b": 0.084, "c": 0.087}}}, "structure": {"cell": {"a": 8.85, "b": 4.892, "c": 6.888, "beta": 100.51}, "sites": [["Cs", "2e", 0, 0.3826, 0.25], ["Cr", "2b", 0.5, 0.5, 0], ["V", "4g", 0.3402, 0.0044, 0.1257], ["O", "2f", 0.5, 0.7145, 0.25], ["O", "4g", 0.172, 0.1192, 0.6258], ["O", "4g", 0.3083, 0.3208, 0.0244], ["O", "4g", 0.3951, 0.1588, 0.3897]], "relaxed_in": "r²SCAN+U (U = 1 eV on Cr and 1 eV on V)", "starting_structure": "a calculated one from the Materials Project"}, "ground_state": {"method": "r²SCAN+U", "program": "dft", "energy_above_hull_meV_per_atom": 14, "magnetic_order": "ferromagnetic", "kind_of_order_is_decided_in_this_method": false}, "notes_on_the_results": {"notes": ["The optical frequencies at Γ are without the shift of the longitudinal modes, which takes none above the highest.", "The zone's boundary is listed only where a wave doubles the cell. The softest mode there has 38% of its kinetic energy on O, 35% on V and 20% on Cr, and moves the atoms mostly along c.", "The forces are those of its calculated ferromagnetic order at 0 K.", "The remaining notes are on the crystal's structure and ground state.", "The magnetic order is undecided, since the lowest states are too close to rank with confidence."]}, "run_times": {"this_property": ["r²SCAN+U single point, 162 runs (spin-polarised): from 20 s (22 atoms, 96 k-points) to 93 s (44 atoms, 48 k-points) on 16 vCPUs (AMD EPYC), summing to 2.9 h.", "PBEsol+U single point (22 atoms, 36 k-points, spin-polarised): 14 s on 4 vCPUs (AMD EPYC).", "PBEsol+U single point (22 atoms, 144 k-points, spin-polarised): 15 s on 16 vCPUs (AMD EPYC).", "PBEsol+U relaxation (22 atoms, 36 k-points, spin-polarised, 7 steps): 15 s on 16 vCPUs (AMD EPYC).", "PBEsol+U single point with band energies, 2 runs (22 atoms, 144 k-points, spin-polarised): 20 s (bands at 62 k-points) and 32 s (bands at 95 k-points) on 16 vCPUs (AMD EPYC).", "PBEsol+U DFPT permittivity and Born charges with their ground state (22 atoms, 48 k-points, further k-points of its own for the field's response, spin-polarised): 60 s on 16 vCPUs (AMD EPYC).", "phonopy, phonon spectrum and thermal properties from given force constants (22 atoms): 10 s on 4 vCPUs (AMD EPYC).", "phonopy, phonon density of states from given force constants (22 atoms): 5 s on 4 vCPUs (AMD EPYC).", "phonopy, phonon dispersion from given force constants (22 atoms): 3 s on 4 vCPUs (AMD EPYC).", "Together these used 47 vCPU-hours."]}}